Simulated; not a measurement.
{"formula": "Ca4AsTe2Cl", "space_group": "P2/m", "property": "relaxed structure and formation energy", "method": {"name": "r²SCAN+rVV10", "program": "dft"}, "notes": ["A learned potential took the relaxation's first steps, and DFT finished it. No distortion of lower symmetry was looked for, except any that an order of spins or orbitals brings, so the crystal may be unstable against one.", "The values with spin–orbit coupling rest on a further run, with no atom moved. All the others leave it out.", "The hull is built from a list of measured and predicted phases of these elements, in the same method. Most of those were relaxed by a learned potential and then loosely by DFT, which in a few left the potential's cell as it was.", "A label such as Ca1 counts that element's sites, in the structure's order.", "Our list of phases has no other structure of this formula, so none was compared.", "The gap in r²SCAN+rVV10 is typically 20 to 30% too narrow, by our tests.", "With spin–orbit coupling a gap in r²SCAN+rVV10 is usually too narrow, so it needn't be nearer the real one than the gap without."], "values": {"formation_energy_eV_per_atom": -1.908, "energy_above_hull_meV_per_atom": 47, "cohesive_energy_eV_per_atom": 4.19, "band_gap_eV": 1.26, "gap_is_direct": true, "least_direct_gap_eV": 1.26, "density_g_per_cm3": 3.78, "volume_Å3_per_atom": 28.86, "magnetic_order": "none", "formation_energy_with_spin_orbit_eV_per_atom": -1.904, "band_gap_with_spin_orbit_eV": 1.12, "least_direct_gap_with_spin_orbit_eV": 1.12, "dimensions_of_bonding": 3, "is_polar": false, "nearest_neighbours_Å": {"Ca–As": 2.9, "Ca–Cl": 3.03, "Ca–Te": 3.07}, "neighbours": {"Ca1": "1 As at 2.90 Å, 3 Te (2 at 3.07 and 1 at 3.19 Å) and 2 Cl at 3.10 Å [CaAsTe₃Cl₂ octahedron, angles 87 to 93°]", "Ca2": "2 As at 2.96 Å, 1 Cl at 3.03 Å and 3 Te (1 at 3.07 and 2 at 3.21 Å) [CaAs₂ClTe₃ octahedron, angles 86 to 95°]", "As": "6 Ca (2 at 2.90 and 4 at 2.96 Å)", "Te1": "6 Ca at 3.07 Å", "Te2": "6 Ca (2 at 3.19 and 4 at 3.21 Å)", "Cl": "6 Ca (2 at 3.03 and 4 at 3.10 Å)"}, "shortest_distances_of_other_pairs_Å": {"Ca–Ca": 3.99}, "lowest_mixture_of_other_formulas": [{"formula": "CaTe", "space_group": "Fm-3m", "share_of_atoms": 0.5, "formation_energy_eV_per_atom": -1.927, "structure_is_from": "the Materials Project"}, {"formula": "Ca2AsCl", "space_group": "I4_1/amd", "share_of_atoms": 0.5, "formation_energy_eV_per_atom": -1.984, "structure_is_from": "our own calculations"}], "energy_above_that_mixture_meV_per_atom": 47}, "structure": {"cell": {"a": 7.45, "b": 4.362, "c": 7.508, "beta": 108.86}, "sites": [["Ca", "2m", 0.2357, 0, 0.7596], ["Ca", "2n", 0.2311, 0.5, 0.2278], ["As", "1a", 0, 0, 0], ["Te", "1f", 0, 0.5, 0.5], ["Te", "1g", 0.5, 0, 0.5], ["Cl", "1e", 0.5, 0.5, 0]], "relaxed_in": "r²SCAN+rVV10", "before_relaxation": {"source": "a calculated one from the Alexandria database", "space_group": "P2/m", "cell": {"a": 7.525, "b": 4.404, "c": 7.575, "beta": 108.71}, "sites": [["Ca", "2m", 0.234, 0, 0.7585], ["Ca", "2n", 0.2308, 0.5, 0.2278], ["As", "1a", 0, 0, 0], ["Te", "1f", 0, 0.5, 0.5], ["Te", "1g", 0.5, 0, 0.5], ["Cl", "1e", 0.5, 0.5, 0]]}}, "notes_on_the_results": {"notes": ["Through its 1 As, 3 Te and 2 Cl, Ca1 shares edges with 12 Ca, and corners with 6 Ca (Ca–As/Te/Cl–Ca 180°). Through its 2 As, 3 Te and 1 Cl, Ca2 shares edges with 12 Ca, and corners with 6 Ca (Ca–As/Cl/Te–Ca 180°).", "The formation energy is relative to fcc Ca, grey As, trigonal Te and Cl₂ molecules.", "No moments survive from a start with parallel spins.", "The band gap is direct, at Γ."], "on_the_method": {"known_error": "On compounds with a large volume per atom in our tests, it missed measured formation enthalpies by 0.06 eV per atom and volumes by 1.7% on average. Its competing phases and elements may have used any of our builds. Put on one zero, their energies agreed within 0.13 meV per atom in nine of ten, but about one magnetic run in fifty ended in another state."}}, "run_times": {"relaxation_and_ground_state": ["The learned potential PET-MAD, first guess at the structure, which DFT may not use (8 atoms): 11 s on 4 vCPUs (Intel Xeon).", "r²SCAN+rVV10 single point, 3 runs (8 atoms): from 7 s (32 k-points) to 24 s (168 k-points) on 4 vCPUs, summing to 42 s.", "r²SCAN+rVV10 relaxation (8 atoms, 48 k-points, 5 steps): 7 s on 16 vCPUs (Intel Xeon).", "r²SCAN+rVV10 single point with band energies (8 atoms, 48 k-points, bands at 108 k-points): 7 s on 16 vCPUs (Intel Xeon).", "r²SCAN+rVV10 single point with band energies (8 atoms, 48 k-points, bands at 10 k-points): 12 s on 4 vCPUs (Intel Xeon).", "r²SCAN+rVV10+SOC single point with band energies, 2 runs (8 atoms, 32 k-points): 10 s (bands at 12 k-points) and 12 s (with a search for the band edges over many further k-points) on 16 vCPUs (Intel Xeon).", "Together these used 14 vCPU-minutes."]}}